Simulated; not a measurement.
{"subject": "Diffusion of one B adatom on Rh(110)", "series": ["Adatoms on Rh(110), in which the adatom changes", "B adatoms on metals' fcc (110) faces, in which the substrate's metal changes"], "substrate": "The cell has Rh₈₄ and one adatom, in 10.69 × 11.34 Å at 90°, and is 23.5 Å high. It was cut from the fcc crystal (a = 3.780 Å in PBEsol), with close-packed rows along x, and its lowest 36 atoms are held. The clean slab was relaxed in each semilocal method, also from one random shake, which found nothing lower by over 0.02 eV. No other reconstruction was tried, whatever the real face does.", "method": {"PBEsol": "Plane-wave PAW in the DFT code, with a cutoff of 420 eV (the middle of a smooth one), 3 × 3 k-points centred on Γ, Gaussian smearing of 0.15 eV extrapolated to zero, and a dipole correction. Sites and saddles were run without spin, unless a test of each found a lower magnetic state. Each site and saddle is converged to 0.03 eV/Å on DFT's own forces, and each saddle's DFT curvature along its path is negative or nearly zero, unless a doubt says otherwise. Forces had an SCF tolerance of 1e-6 eV an atom, which is looser than the default. Each energy had the default, and the program's search for lower electronic states. In a magnetic slab that search keeps the order of the slab's moments.", "r²SCAN+rVV10": "Converged in the same way at its own lattice constant (+0.2%), with a cutoff of 450 eV. Its points began at PBEsol's, and it had no search of its own for other sites or paths.", "RPBE": "Converged in the same way at its own lattice constant (+1.9%), with a cutoff of 420 eV. Its points began at PBEsol's, and it had no search of its own for other sites or paths.", "search": "The learned potential PET-MAD-S v1.6.0 and then PET-OMAD-S v1.0.0, corrected to this case's 14 PBEsol points, proposed the structures. From 7 unlike places it found 2 sites and traced 4 paths between sites. Exchange with the surface's atoms isn't covered. Every energy here is DFT's, but which sites a saddle joins, and the stability of each point in other directions, rest on that corrected potential.", "left_out": "The energies have no zero-point or thermal part, and no spin–orbit coupling. The cell is neutral, and the surface has no defects but those named."}, "known_errors": ["Against 87 measured barriers on flat faces, mostly of metals, r²SCAN+rVV10's median error is 26% (0.08 eV), more often too high than too low, which misses our mark of 20%. Between cases that share an adatom or a substrate and differ by over 0.1 eV, it has the right order in 169 of 186 pairs, with a mean error of 47% of the mean difference. The measurements have errors too, and those of different laboratories sometimes differ severalfold. On the 67 that all three have, the median errors are 25% in r²SCAN+rVV10, 26% in PBEsol and 19% in RPBE.", "Against 26 measured adsorption energies of metal atoms, nearly all on metals, r²SCAN+rVV10's median error is 26% (0.53 eV; always guessing the measured median gives 15%), and it binds too strongly in 21. That misses our mark of 10%.", "A harder search from other starts, begun on another potential, was made for 24 random cases of this sort. It changed none of 31 barriers by over 0.03 eV, and 2 more had a value in only one of the searches. Rearranged structures are only met by chance, and it met one over 0.1 eV below the usual search's lowest in 1 of those cases. In one its lowest site was 1.6 eV (20%) higher.", "In 15 random cases on flat metals, two more layers with a finer k-mesh and more vacuum changed barriers by a mean of 0.01 eV (2% of their mean size) and at most 0.03 eV, and adsorption energies by a mean of 0.04 eV (1% or less of their mean size) and at most 0.14 eV. In 1 case the larger cell gave no barrier. In one more the two cells' lowest sites were unlike structures, 2.8 eV apart.", "In 11 random cases on flat metals, a wider cell changed barriers by a mean of 0.01 eV (3% of their mean size) and at most 0.07 eV, and adsorption energies by a mean of 0.04 eV (1% of their mean size) and at most 0.11 eV. In one more the two cells' lowest sites were unlike structures, 1.1 eV apart."], "meanings": "An adsorption energy is from the clean slab and the free atom, and is negative where the atom binds. A barrier for hopping is the highest saddle on the lowest route that was found from the adatom's lowest site to a copy of it, less that site's energy. A structure counts as rearranged, and not as a site, if an atom of the slab has left its place, or if the adatom lies over 2 Å below where it would touch the slab from above (by covalent radii).", "doubts": ["Some of these results are doubtful; see the notes after them."], "energies_eV": {"barrier for hopping, in the easiest direction": {"PBEsol": 0.395, "r²SCAN+rVV10": 0.453, "RPBE": 0.46}, "barrier for hopping, in any other direction": {"PBEsol": 1.392, "r²SCAN+rVV10": 1.309, "RPBE": 1.239}, "adsorption energy": {"PBEsol": -7.487, "r²SCAN+rVV10": -7.08, "RPBE": -6.576}}, "agreement_between_methods": ["The barrier for hopping spans 0.065 eV among these 3 methods, or 15% of their mean size.", "The adsorption energy spans 0.911 eV among these 3 methods, or 13% of their mean size.", "They agree on the sign of each energy that more than one of them gives."], "rates_per_second": {"about": "At 25, 100, 250 and 400 °C, for crossing one copy of that saddle from the site that its barrier counts from, by transition-state theory with no tunnelling or recrossing. Every method takes PBEsol's prefactors, which treat the adatom alone, on a held slab, as a quantum harmonic oscillator. The prefactors haven't been checked against measurements, and an error of 0.1 eV in a barrier changes a rate 49-fold at 25 °C and 5.6-fold at 400 °C.", "hopping, in the easiest direction": {"prefactor": "1.6e13, 1.5e13, 1.4e13, 1.3e13 (from vibrations of 9.1, 13.3 and 19.8 THz at the site, and 10.8 and 17.3 THz across the saddle)", "PBEsol": "3.4e6, 6.9e7, 2.2e9, 1.5e10", "r²SCAN+rVV10": "3.6e5, 1.1e7, 6.0e8, 5.5e9", "RPBE": "2.7e5, 9.2e6, 5.1e8, 4.8e9", "fastest_over_slowest": "13, 7.5, 4.2, 3.1"}, "hopping, in any other direction": {"prefactor": "8.2e12, 8.1e12, 8.0e12, 7.9e12 (from vibrations of 9.1, 13.3 and 19.8 THz at the site, and 16.9 and 17.9 THz across the saddle)", "PBEsol": "2.4e-11, 1.3e-6, 3.1e-1, 3.0e2", "r²SCAN+rVV10": "6.1e-10, 1.7e-5, 2.0e0, 1.3e3", "RPBE": "9.4e-9, 1.5e-4, 9.3e0, 4.2e3", "fastest_over_slowest": "3.9e2, 1.2e2, 30, 14"}}, "routes_in_PBEsol": {"barrier for hopping, in the easiest direction": "The route runs along the close-packed rows. On the corrected potential the route has 2 moves, of 1.4 and 1.4 Å, and advances by (2.7, 0.0) Å.", "barrier for hopping, in any other direction": "The route runs across the close-packed rows. On the corrected potential the route has 1 move, of 3.8 Å, and advances by (0.0, 3.8) Å."}, "sites_and_saddles_in_PBEsol": {"lowest site": {"place": "a long bridge, in the trough", "nearest_neighbours_A": "2 Rh at 1.98, 1 Rh at 2.10, 1 Rh at 2.11", "height_over_the_clean_slab's_outermost_atom_A": 0.37, "most_displaced_atom_of_the_slab": "Rh, by 0.11 Å", "adatom's_Bader_charge_e": 0.3, "adatom's_Hirshfeld_moment_muB": 0.0, "change_in_the_work_function_eV": 0.07, "atoms_around_the_adatom_A": "B 0.00 0.00 0.00; Rh 0.00 -1.96 -0.29; Rh 0.00 1.96 -0.29; Rh 1.39 0.00 -1.58; Rh -1.39 0.00 -1.58; Rh 2.71 1.93 -0.35; Rh 2.71 -1.93 -0.35; Rh -2.71 1.93 -0.35; Rh -2.71 -1.93 -0.35; Rh 0.00 -1.90 -2.93; Rh 0.00 1.90 -2.93"}, "saddle of the hop in the easiest direction": {"energy_over_the_lowest_site_eV": 0.395, "place": "0.3 Å from a hollow of the trough", "nearest_neighbours_A": "1 Rh at 1.99, 2 Rh at 2.12", "height_over_the_clean_slab's_outermost_atom_A": 0.61, "most_displaced_atom_of_the_slab": "Rh, by 0.17 Å", "adatom's_Bader_charge_e": 0.13, "adatom's_Hirshfeld_moment_muB": 0.0, "change_in_the_work_function_eV": 0.12, "adatom's_rough_share_of_the_motion_along_the_path": 0.8, "atoms_around_the_adatom_A": "B 0.00 0.00 0.00; Rh -0.29 0.00 -1.97; Rh 1.06 1.76 -0.52; Rh 1.06 -1.76 -0.52; Rh -1.58 1.76 -0.55; Rh -1.58 -1.77 -0.55; Rh 2.45 0.00 -1.83; Rh -2.97 0.00 -1.84; Rh 1.09 1.89 -3.18; Rh 1.09 -1.90 -3.18; Rh -1.60 1.89 -3.18; Rh -1.60 -1.90 -3.18; Rh -0.25 3.73 -1.75; Rh -0.25 -3.74 -1.75"}, "saddle of the hop in another direction": {"energy_over_the_lowest_site_eV": 1.392, "place": "a short bridge, on a row", "nearest_neighbours_A": "2 Rh at 1.88", "height_over_the_clean_slab's_outermost_atom_A": 1.28, "most_displaced_atom_of_the_slab": "Rh, by 0.13 Å", "adatom's_Bader_charge_e": 0.48, "adatom's_Hirshfeld_moment_muB": 0.0, "change_in_the_work_function_eV": 0.17, "adatom's_rough_share_of_the_motion_along_the_path": 0.99, "atoms_around_the_adatom_A": "B 0.00 0.00 0.00; Rh -1.44 0.00 -1.21; Rh 1.45 0.00 -1.21; Rh 0.00 -1.88 -2.47; Rh 0.00 1.88 -2.47; Rh -1.33 0.00 -3.84; Rh 1.33 0.00 -3.84; Rh -2.68 -1.90 -2.48; Rh 2.68 -1.90 -2.48; Rh -2.68 1.91 -2.48; Rh 2.68 1.91 -2.48"}, "other site 1": {"energy_over_the_lowest_site_eV": 0.388, "place": "a hollow of the trough", "nearest_neighbours_A": "1 Rh at 2.00, 1 Rh at 2.23, 1 Rh at 2.24, 2 Rh at 2.25", "height_over_the_clean_slab's_outermost_atom_A": 0.61, "most_displaced_atom_of_the_slab": "Rh, by 0.19 Å", "adatom's_Bader_charge_e": 0.08, "adatom's_Hirshfeld_moment_muB": 0.0, "change_in_the_work_function_eV": 0.12, "atoms_around_the_adatom_A": "B 0.00 0.00 0.00; Rh 0.01 0.00 -2.00; Rh -1.30 -1.73 -0.54; Rh -1.30 1.74 -0.54; Rh 1.33 -1.73 -0.54; Rh 1.33 1.74 -0.54; Rh -2.71 0.00 -1.86; Rh 2.73 0.00 -1.86; Rh -1.34 -1.90 -3.19; Rh -1.34 1.90 -3.19; Rh 1.36 -1.90 -3.19; Rh 1.36 1.90 -3.19; Rh 0.01 -3.73 -1.75; Rh 0.01 3.73 -1.75"}}, "clean_surface": {"work_function_eV": {"PBEsol": 4.78, "r²SCAN+rVV10": 4.71, "RPBE": 4.5}, "top_layer's_d_band_centre_from_the_Fermi_level_eV": {"PBEsol": {"Rh": -1.75}}, "largest_Hirshfeld_moment_of_an_atom_muB": {"PBEsol": 0.0, "r²SCAN+rVV10": 0.97, "RPBE": 0.0}}, "free_atom": {"moment_muB": {"PBEsol": 1.0, "r²SCAN+rVV10": 1.0, "RPBE": 1.0}}, "notes_on_the_results": {"doubts": ["The clean slab is magnetic in r²SCAN+rVV10 (up to 0.97 μB on an atom), but not in PBEsol and RPBE. That magnetism may be an error of the functional, which its values then carry."]}, "run_times": ["r²SCAN+rVV10 relaxation of a bulk metal in the DFT code (1 atoms): 9 s on 8 vCPUs (AMD EPYC).", "r²SCAN+rVV10 relaxation of a clean slab (84 atoms): 2,043 s on 16 vCPUs (AMD EPYC).", "PBEsol relaxation of a bulk metal in the DFT code (1 atoms): 8 s on 8 vCPUs (AMD EPYC).", "PBEsol relaxation of a clean slab, 2 runs (84 atoms): 88 to 456 s each on 16 vCPUs (AMD EPYC).", "search for sites and paths on the learned potential PET-MAD-S v1.6.0 (85 atoms): 178 s on 8 vCPUs (AMD EPYC).", "PBEsol single points that steer the search in the DFT code (85 atoms): 15 s on one H100.", "search for sites and paths on the learned potential PET-OMAD-S v1.0.0, corrected to the DFT points so far, 3 runs (85 atoms): 134 to 526 s each on 8 vCPUs (AMD EPYC, Intel Xeon).", "PBEsol points that settle a minimum, and its search for lower states, in the DFT code, 2 runs (85 atoms): 37 to 40 s each on one H100.", "PBEsol points that settle a saddle, and its search for lower states, in the DFT code, 2 runs (85 atoms): 37 to 45 s each on one H100.", "PBEsol single point of a clean slab, with the search for lower states, in the DFT code (84 atoms): 378 s on 16 vCPUs (AMD EPYC).", "PBEsol states of a free atom in the DFT code (1 atoms): 43 s on 8 vCPUs (AMD EPYC).", "PBEsol single points for the adatom's vibrations in the DFT code, 3 runs (85 atoms): 20 to 32 s each on one H100.", "r²SCAN+rVV10 single point of a clean slab, with the search for lower states, in the DFT code (84 atoms): 506 s on 16 vCPUs (AMD EPYC).", "r²SCAN+rVV10 states of a free atom in the DFT code (1 atoms): 117 s on 8 vCPUs (AMD EPYC).", "r²SCAN+rVV10 points that settle a minimum, and its search for lower states, in the DFT code (85 atoms): 42 s on one H100.", "r²SCAN+rVV10 points that settle a saddle, and its search for lower states, in the DFT code, 2 runs (85 atoms): 54 s each on one H100.", "RPBE relaxation of a bulk metal in the DFT code (1 atoms): 8 s on 8 vCPUs (AMD EPYC).", "RPBE relaxation of a clean slab, 2 runs (84 atoms): 84 to 387 s each on 16 vCPUs (AMD EPYC).", "RPBE single point of a clean slab, with the search for lower states, in the DFT code (84 atoms): 395 s on 16 vCPUs (AMD EPYC).", "RPBE states of a free atom in the DFT code (1 atoms): 189 s on 8 vCPUs (Intel Xeon).", "RPBE points that settle a minimum, and its search for lower states, in the DFT code (85 atoms): 35 s on one H100.", "RPBE points that settle a saddle, and its search for lower states, in the DFT code, 2 runs (85 atoms): 38 to 44 s each on one H100."]}